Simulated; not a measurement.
{"formula": "C16H10N4", "space_group": "P2_1/c", "property": "orbital make-up of the electronic states", "method": {"name": "r²SCAN+rVV10, with Löwdin's projections of the states", "program": "our DFT code", "known_error": "In our tests on 61 crystals, our DFT code and VASP agreed within 0.05 eV on a centre and 1 point on a share nine times in ten, but another choice of orbitals often changes a share by 10 to 60% of itself, and typically moves a centre by 0.1 eV, or by 0.3 for an early metal's d and 0.7 for a metal's p."}, "notes": ["Our DFT code projects the states on free atoms' orbitals, made orthogonal by Löwdin's method, and our own script averages over energy, so counts and shares are approximate.", "A shell's centre is the mean energy of the middle 80% of its filled states, over all its element's atoms, and its marks are the means around their 10% and 90% points. Its count includes its share of the bonds, so a formally empty shell has one too.", "What a shell has below the lowest energy that is counted, as in the 2s bands of N, O and F, is left out, so its count can be short.", "Energies are from the valence-band top, and states are counted down to −12 eV. A shell may have gaps between its marks, so its centre is a mean and needn't be a level. Weight in a distant band can pull a mark far out, and the centre too.", "The shares of the highest filled and the lowest empty state are means over any states that are degenerate with them. Those within 0.3 eV can differ, since a flatter band nearby can outweigh that state.", "The rest of the states lies in shells that aren't named, such as most elements' outer s, or in no orbital, as between the atoms.", "The remaining notes are on the crystal's structure and ground state.", "In a crystal of molecules, the gap in r²SCAN+rVV10 was typically 35 to 45% narrower than by G₀W₀ in our tests."], "values": {"filled_shells": {"C 2p": {"electrons_per_atom": 2.7, "centre_eV": -4.92, "lower_mark_eV": -9.5, "upper_mark_eV": -0.9}, "H 1s": {"electrons_per_atom": 0.7, "centre_eV": -5.7, "lower_mark_eV": -9.7, "upper_mark_eV": -3.2}, "N 2p": {"electrons_per_atom": 3.5, "centre_eV": -3.71, "lower_mark_eV": -9.1, "upper_mark_eV": -0.5}}, "shares_within_0.3_eV_of_the_valence_band_top_percent": {"N 2p": 49, "C 2p": 35, "H 1s": 3, "the rest": 12}, "shares_within_0.3_eV_of_the_conduction_band_bottom_percent": {"C 2p": 55, "N 2p": 42, "the rest": 3}, "shares_of_the_highest_filled_state_percent": {"N 2p": 51, "C 2p": 33, "H 1s": 3, "the rest": 13}, "shares_of_the_lowest_empty_state_percent": {"C 2p": 56, "N 2p": 41, "the rest": 3}}, "structure": {"cell": {"a": 5.671, "b": 5.318, "c": 19.286, "beta": 106.53}, "sites": [["C", "4e", 0.0191, 0.094, 0.0291], ["C", "4e", 0.0816, 0.0803, 0.6396], ["C", "4e", 0.1368, 0.5959, 0.4247], ["C", "4e", 0.1253, 0.5928, 0.1971], ["C", "4e", 0.2327, 0.0746, 0.5916], ["C", "4e", 0.3098, 0.7323, 0.7059], ["C", "4e", 0.4188, 0.6094, 0.1015], ["C", "4e", 0.4552, 0.7217, 0.6575], ["H", "4e", 0.0126, 0.5845, 0.2339], ["H", "4e", 0.2884, 0.0359, 0.9349], ["H", "4e", 0.3453, 0.6018, 0.7509], ["H", "4e", 0.4033, 0.0786, 0.8346], ["H", "4e", 0.4708, 0.1111, 0.4361], ["N", "4e", 0.1057, 0.7513, 0.3703], ["N", "4e", 0.1994, 0.2419, 0.5368]], "relaxed_in": "r²SCAN+rVV10", "starting_structure": "a measured one from the Crystallography Open Database"}, "ground_state": {"method": "r²SCAN+rVV10", "program": "our DFT code", "energy_above_hull_meV_per_atom": 224, "magnetic_order": "none"}, "run_times": {"this_property": ["Our DFT code, r²SCAN+rVV10 single point with density of states (60 atoms, 75 k-points, 330-point k-mesh for the density of states): 2.5 min on 16 vCPUs (Intel Xeon)."]}}